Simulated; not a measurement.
{"series": "Exchange of hydroxide, oxide or water for L, with a charge of 0, to give V(V) with 2 × L, at a net charge of 0", "what_changes": "the ligand L", "about": "These values are gathered from the members' own records, and the series may have further members that aren't given here. A pair of members is compared in the methods that have both. The methods disagree on it if two put it in opposite orders, each by more than any stated margin, and it's otherwise too close to tell if one is within that margin. Signs are counted likewise. A percentage is null where the mean size is within the margin. Agreement between methods doesn't show that they're right.", "quantities": [{"quantity": "log₁₀ K of exchange, with 12 outer waters", "methods_and_checks": ["Single points in def2-TZVPD and SMD water, with any CCSD(T) in a local approximation (DLPNO) and near its basis limit, on B3LYP-D4's structures and vibrations of the lowest forms that a learned potential proposed, at 25 °C. Any CCSD(T) has ωB97M-V's outer waters. All methods share their arrangements, which scatter by about 6 kJ/mol a solute, so small differences between members may be chance. We found too few measured constants of this sort to check it. As a rough guide, this is the check of our binding constants. Against 553 binding constants that were measured, or follow from measured constants, ωB97M-V's values with 12 outer waters were 2.5 powers of ten off on average (50% of their mean size), with a mean error of +1.8.", {"for": ["fluoride, as HF"], "about": "The local approximation can err more for a metal's oxo ions than for other species. On seven such reactions it was within 0.04 eV of canonical CCSD(T) for four, and off by 1.0, 2.2 and 2.3 powers of ten for the rest, the last being for HMnO₄'s pKa with no outer waters, which it puts at −2.0 against the canonical −4.3 (about 50% off)."}], "members": [{"member": "fluoride, as HF", "note": "[VOF(OH)₂] + HF + H₂O ⇌ [VOF₂(OH)(H₂O)₂]. Its record lists a doubt.", "ωB97M-V": 1.9, "PBE0-D3(BJ)": -3.5, "r²SCAN-D4": -0.7, "CCSD(T)": 2.5}, {"member": "peroxide, as H₂O₂", "note": "[VO(O₂)(OH)(H₂O)₂] + H₂O₂ ⇌ [VO(HO₂)(O₂)(H₂O)₂] + H₂O. Its record lists a doubt.", "ωB97M-V": 4.9, "PBE0-D3(BJ)": 5.6, "r²SCAN-D4": 5.7}], "agreement": {"margin": 0.5, "all methods": {"on_each_member's_sign": {"agree": 1, "disagree": 1}, "on_each_pair's_order": {"agree": 1, "disagree": 0}}, "PBE0-D3(BJ) against ωB97M-V": {"on_each_member's_sign": {"agree": 1, "disagree": 1}, "on_each_pair's_order": {"agree": 1, "disagree": 0}, "mean_difference": -2.35, "mean_absolute_difference_as_percent_of_the_mean_size": 89.7, "mean_absolute_difference_in_changes_between_members_as_percent_of_their_mean_size": 203.3}, "r²SCAN-D4 against ωB97M-V": {"on_each_member's_sign": {"agree": 1, "disagree": 1}, "on_each_pair's_order": {"agree": 1, "disagree": 0}, "mean_difference": -0.9, "mean_absolute_difference_as_percent_of_the_mean_size": 50.0, "mean_absolute_difference_in_changes_between_members_as_percent_of_their_mean_size": 113.3}}}, {"quantity": "log₁₀ K of exchange, with no outer waters", "methods_and_checks": ["Single points in def2-TZVPD and SMD water, with any CCSD(T) in a local approximation (DLPNO) and near its basis limit, on B3LYP-D4's structures and vibrations of the lowest forms that a learned potential proposed, at 25 °C. Each species' form was chosen by ωB97M-V, allowing for outer waters, and so needn't be its lowest without them, or in another method. We found too few measured constants of this sort to check it. As a rough guide, this is the check of our binding constants. Against 553 binding constants that were measured, or follow from measured constants, ωB97M-V's values with no outer waters were 9.3 powers of ten off on average (185% of their mean size), with a mean error of +9.3.", "The local approximation can err more for a metal's oxo ions than for other species. On seven such reactions it was within 0.04 eV of canonical CCSD(T) for four, and off by 1.0, 2.2 and 2.3 powers of ten for the rest, the last being for HMnO₄'s pKa with no outer waters, which it puts at −2.0 against the canonical −4.3 (about 50% off)."], "members": [{"member": "fluoride, as HF", "note": "[VOF(OH)₂] + HF + H₂O ⇌ [VOF₂(OH)(H₂O)₂]. Its record lists a doubt.", "ωB97M-V": 2.0, "PBE0-D3(BJ)": 0.3, "r²SCAN-D4": 3.9, "LC-ωPBE-D3(BJ)": 0.8, "CCSD(T)": 2.7}, {"member": "peroxide, as H₂O₂", "note": "[VO(O₂)(OH)(H₂O)₃] + H₂O₂ ⇌ [VO(HO₂)(O₂)(H₂O)] + 3 H₂O. Its record lists a doubt.", "ωB97M-V": 8.1, "PBE0-D3(BJ)": 9.7, "r²SCAN-D4": 8.9, "LC-ωPBE-D3(BJ)": 9.5, "CCSD(T)": 7.6}], "agreement": {"margin": 0.5, "all methods": {"on_each_member's_sign": {"agree": 1, "disagree": 0, "too_close_to_tell": 1}, "on_each_pair's_order": {"agree": 1, "disagree": 0}}, "PBE0-D3(BJ) against ωB97M-V": {"on_each_member's_sign": {"agree": 1, "disagree": 0, "too_close_to_tell": 1}, "on_each_pair's_order": {"agree": 1, "disagree": 0}, "mean_difference": -0.05, "mean_absolute_difference_as_percent_of_the_mean_size": 32.7, "mean_absolute_difference_in_changes_between_members_as_percent_of_their_mean_size": 54.1}, "r²SCAN-D4 against ωB97M-V": {"on_each_member's_sign": {"agree": 2, "disagree": 0}, "on_each_pair's_order": {"agree": 1, "disagree": 0}, "mean_difference": 1.35, "mean_absolute_difference_as_percent_of_the_mean_size": 26.7, "mean_absolute_difference_in_changes_between_members_as_percent_of_their_mean_size": 18.0}, "LC-ωPBE-D3(BJ) against ωB97M-V": {"on_each_member's_sign": {"agree": 2, "disagree": 0}, "on_each_pair's_order": {"agree": 1, "disagree": 0}, "mean_difference": 0.1, "mean_absolute_difference_as_percent_of_the_mean_size": 25.7, "mean_absolute_difference_in_changes_between_members_as_percent_of_their_mean_size": 42.6}, "CCSD(T) against ωB97M-V": {"on_each_member's_sign": {"agree": 2, "disagree": 0}, "on_each_pair's_order": {"agree": 1, "disagree": 0}, "mean_difference": 0.1, "mean_absolute_difference_as_percent_of_the_mean_size": 11.9, "mean_absolute_difference_in_changes_between_members_as_percent_of_their_mean_size": 19.7}}}, {"quantity": "the product's shortest bond from the centre to that ligand, in Å", "methods_and_checks": ["B3LYP-D4 in C-PCM water, with no outer waters. Each species' form was chosen by ωB97M-V, allowing for outer waters, and so needn't be its lowest without them, or in another method."], "members": [{"member": "fluoride, as HF", "note": "In [VOF₂(OH)(H₂O)₂].", "B3LYP-D4": 1.813}, {"member": "peroxide, as H₂O₂", "note": "In [VO(HO₂)(O₂)(H₂O)].", "B3LYP-D4": 1.823}]}]}